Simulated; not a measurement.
{"formula": "Sc8Ta", "space_group": "I4/mmm", "property": "electric field gradients and quadrupole couplings", "method": {"name": "r²SCAN", "program": "dft", "known_error": "In our tests on 74 crystals, none a known magnet or with a U, 83 quadrupole couplings lay typically 10% from the measured ones, but small ones can be far off, and in four salts with nearly degenerate d orbitals Fe's Mössbauer splittings were mostly 1.6 to 3 times too large."}, "notes": ["The gradients are for atoms at rest. Vzz is the tensor's principal value of largest size. A coupling is the size of eQVzz/h, for the isotope's tabulated quadrupole moment Q (Stone, IAEA, INDC(NDS)-0833, 2021). A site's number counts its element's sites in the structure's order.", "Spin–orbit coupling is left out, which can move the gradients at and beside Ta. In our tests it moved some heavy elements' by next to nothing, and Bi's in Bi₂Se₃ by over half.", "The gradients are those of the magnetic state, whose order, uneven filling of the orbitals or slight distortion can give a site a gradient or an asymmetry that the structure's symmetry forbids. Where it makes a site's atoms differ, the largest is given. An NQR line leaves out the hyperfine field of that order, which would split it."], "caution": "Some of these results are doubtful; see the notes after them.", "values": {"sites": {"Sc1": {"Vzz_1e21_V_per_m2": 2.03, "asymmetry": 0.45, "Vzz_axis": "at right angles to c", "isotope": "45Sc", "quadrupole_coupling_size_MHz": 10.8, "highest_NQR_line_MHz": 2.27}, "Sc2": {"Vzz_1e21_V_per_m2": -1.42, "asymmetry": 0.17, "Vzz_axis": "at right angles to c (along its bonds to Sc and Ta)", "isotope": "45Sc", "quadrupole_coupling_size_MHz": 7.58, "highest_NQR_line_MHz": 1.62}, "Ta": {"Vzz_1e21_V_per_m2": 2.39, "asymmetry": 0.0, "isotope": "181Ta", "quadrupole_coupling_size_MHz": 184, "highest_NQR_line_MHz": 39.3}}}, "structure": {"cell": {"a": 9.679, "c": 4.588}, "sites": [["Sc", "8h", 0.3429, 0.3429, 0], ["Sc", "8i", 0.3232, 0, 0], ["Ta", "2a", 0, 0, 0]], "relaxed_in": "r²SCAN", "starting_structure": "a calculated one from the Alexandria database"}, "ground_state": {"method": "r²SCAN", "program": "dft", "energy_above_hull_meV_per_atom": 121, "magnetic_order": "antiferromagnetic"}, "notes_on_the_results": {"notes": ["At Ta, a coarser mesh of k-points may change the gradient by up to a quarter, or by 0.04 × 10²¹ V/m² where it is small.", "The remaining notes are on the crystal's structure and ground state.", "DFT often gives a metal weak moments that the real one lacks, so this one's may not be real."]}, "run_times": {"this_property": ["r²SCAN single point with electric field gradients, 2 runs (18 atoms, spin-polarised): 47 s (275 k-points) and 71 s (448 k-points) on 16 vCPUs (Intel Xeon)."]}}